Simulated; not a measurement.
{"formula": "CaBiRuO6", "space_group": "P-31c", "property": "effective masses", "method": {"name": "r²SCAN without spin–orbit coupling or phonons, as the bare bands' conductivity masses, averaged over each edge's carriers at 300 K", "program": "The DFT code and BoltzTraP2 26.3.1", "known_error": "We have no test on magnets, whose masses depend strongly on the functional."}, "notes": ["A carrier's mass is the harmonic mean over directions.", "The distance to the next band is the least at one k-point, among the states within 0.1 eV of the edge.", "The masses are averaged over magnetic domains.", "Spin–orbit coupling on its heavy atoms can change the masses markedly.", "The moments are held in their order, which a real crystal may have lost at 300 K. Another order, even of nearly the same energy, can halve or double a heavy mass.", "The remaining notes are on the crystal's structure and ground state.", "The magnetic orders were compared without spin–orbit coupling, which is strong on Ru, and can change which is lowest.", "r²SCAN can choose the wrong magnetic order, or give one to a crystal that really has none."], "caution": "Some of these results are doubtful; see the notes after them.", "values": {"electron_mass_mₑ": 1.5, "electron_masses_by_direction_mₑ": {"in the ab plane": 1.0, "along c": 12}, "electron_density_of_states_mass_mₑ": 2.2, "effective_density_of_conduction_states_at_300_K_per_cm3": 8e+19, "distance_to_the_next_conduction_band_of_its_spin_eV": 0.0, "hole_mass_mₑ": 2.9, "hole_masses_by_direction_mₑ": {"in the ab plane": 2.1, "along c": 12}, "hole_density_of_states_mass_mₑ": 4.4, "effective_density_of_valence_states_at_300_K_per_cm3": 2.3e+20, "distance_to_the_next_valence_band_of_its_spin_eV": 0.0}, "structure": {"cell": {"a": 5.375, "c": 9.853}, "sites": [["Ca", "2b", 0, 0, 0], ["Bi", "2c", "1/3", "2/3", 0.25], ["Ru", "2d", "2/3", "1/3", 0.25], ["O", "12i", 0.0256, 0.3763, 0.6392]], "relaxed_in": "r²SCAN", "starting_structure": "a calculated one from the Alexandria database"}, "ground_state": {"method": "r²SCAN", "program": "dft", "energy_above_hull_meV_per_atom": 30, "magnetic_order": "antiferromagnetic"}, "notes_on_the_results": {"notes": ["The gap of these bands, 0.79 eV, is well under HSE06's, 2.03, so their edges may be other states than the real ones, or have other shapes.", "The magnetic cell is twice as large as the crystal's primitive cell. That folds the bands, so the next band can be the same one, brought from another wavevector.", "The remaining notes are on the crystal's structure and ground state.", "A non-collinear magnetic order, of which none was calculated, is likely to be lower.", "Without a U, the gap in r²SCAN of a compound with moments on an open d shell can be several times too narrow."]}, "run_times": {"this_property": ["r²SCAN single point with band energies, 5 runs (36 atoms, 90 k-points, spin-polarised): from 40 s (bands at 38 k-points) to 2.1 min (bands at 320 k-points) on 16 vCPUs (AMD EPYC), summing to 7.9 min.", "BoltzTraP2, band interpolation and Boltzmann transport (36 atoms, 20 bands, 516 irreducible k-points): 6 s on 4 vCPUs (Intel Xeon).", "Together these used 2.1 vCPU-hours."]}}